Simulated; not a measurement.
{"formula": "Sr2Co2O5", "space_group": "Ima2", "property": "relaxed structure and ground state", "method": {"name": "BEEF-vdW", "program": "VASP 6.6.1", "in_general": "The crystal is relaxed with density functional theory in VASP, a plane-wave PAW code, using BEEF-vdW, a nonlocal van der Waals functional that was trained on molecules, solids and surfaces, with spin. DFT starts from a learned potential's guess (PET-MAD or PET-OMat) where that lies near the starting structure, and from the starting structure too where the guess goes far. A few collinear magnetic orders are tried wherever a moment survives, and the relaxation keeps the starting symmetry unless such an order lowers it. All this is at 0 K, for perfectly ordered crystals, without zero-point energy, spin–orbit coupling or a Hubbard U. VASP gives the energies, forces and stresses, and our own optimiser moves the atoms and the cell, with the stress corrected for the finite cutoff.", "caveats": ["The ground state's runs didn't search the filling of the open d or f shell, so a state of lower energy, perhaps with a gap, may have been missed."]}, "structure": {"cell": {"a": 16.465, "b": 5.494, "c": 5.409}, "sites": [["Sr", "8c", 0.111, 0.009, 0], ["Co", "4a", 0, 0, 0.4973], ["Co", "4b", 0.25, 0.5643, 0.0383], ["O", "4b", 0.25, 0.61, 0.3964], ["O", "8c", 0.0035, 0.7488, 0.2488], ["O", "8c", 0.1441, 0.0269, 0.4884]], "relaxed_in": "BEEF-vdW", "starting_structure": "a measured one from the Crystallography Open Database", "before_relaxation": {"space_group": "Ima2", "cell": {"a": 15.778, "b": 5.574, "c": 5.47}, "sites": [["Sr", "8c", 0.1116, 0.0102, 0], ["Co", "4a", 0, 0, 0.496], ["Co", "4b", 0.25, 0.563, 0.02], ["O", "4b", 0.25, 0.6284, 0.372], ["O", "8c", 0.0055, 0.7456, 0.249], ["O", "8c", 0.1425, 0.0376, 0.504]]}}, "values": {"volume_Å3_per_atom": 13.59, "density_g_per_cm3": 5.06, "formation_energy_eV_per_atom": -1.867, "band_gap_eV": 0.0, "magnetic_order": "ferrimagnetic", "net_spin_moment_μB_per_formula_unit": 0.91, "largest_atomic_spin_moment_μB": 2.51}, "measured": ["Measured at an unlisted temperature: a = 15.778 Å, b = 5.574 Å and c = 5.470 Å (Solid State Sciences 10, 1924, 2008; COD 1528661). The relaxed volume is 1.7% larger. In the measured cell, the relaxed fractional coordinates put every atom within 0.17 Å of its measured place."], "notes_on_the_results": {"notes": ["Relaxed Sr₂Co₂O₅: space group Ima2, 18 atoms in the primitive cell, 13.59 Å³ per atom, 5.06 g/cm³", "Neighbours: Sr has 9 O at 2.45 to 3.00 Å. Co1 has 6 O (4 at 1.93 and 2 at 2.38 Å) [CoO₆ octahedron, uneven bonds]. Co2 has 4 O (2 at 1.83 and 2 at 1.95 Å) [CoO₄, with angles of 100, 101, 106 and 144°]. O1 has 2 Co at 1.95 Å (121° apart) and 2 Sr at 2.45 Å. O2 has 2 Co at 1.93 Å (176° apart) and 4 Sr (2 at 2.64 and 2 at 2.67 Å). O3 has 2 Co at 1.83 and 2.38 Å and 4 Sr at 2.61 to 3.00 Å. The shortest Sr–Co distance is 3.25 Å, Co–Co 3.39 Å and Sr–Sr 3.66 Å.", "Formation energy: −1.867 eV per atom, from fcc Sr (space group Fm-3m), ferromagnetic hcp Co (space group P6_3/mmc) and O₂ molecules.", "Magnetism: ferrimagnetic, with a net moment of 0.91 μB per formula unit (μ₀M = 0.087 T). Spins are parallel out to 3.85 Å, and opposed in all of the Co1–Co2 pairs at 4.14 Å and in none of the Co2–Co2 pairs at 4.39 Å. The pairs that O bridges at over 140° are Co–O–Co at 3.85 Å (176°), all parallel; and Co–O–Co at 4.14 Å (158°), all opposed. The moments within atomic spheres, whose radii are about 0.4 of each atom's shortest bond and so grow with it, are Co1 −2.21, Co2 2.51, O1 0.35, O2 −0.18, O3 0.20 μB.", "This is the lowest state found from 11 collinear starts. On the structure relaxed from parallel spins, rougher runs with fewer k-points give the states these energies in meV per Co, by the share of pairs that are opposed: this order (none of Co2–Co2 at 3.40 Å, none of Co1–Co1 at 3.86 Å and all of Co1–Co2 at 4.13 Å), −93; all of Co2–Co2 at 3.40 Å, none of Co1–Co1 at 3.86 Å and half of Co1–Co2 at 4.13 Å, −65; none of Co2–Co2 at 3.40 Å, none of Co1–Co1 at 3.86 Å and half of Co1–Co2 at 4.13 Å, −53; parallel, 0; all of Co2–Co2 at 3.40 Å, all of Co1–Co1 at 3.86 Å and all of Co1–Co2 at 4.13 Å, +17.4. With each relaxed and with the full k-points, this state lies 92 meV per Co below parallel spins. The list leaves out further states, from −26 up.", "Band gap (BEEF-vdW): none, so it is a metal. The density of states at the Fermi level, averaged over about 0.1 eV, is 0.34 per eV per atom. Its spin polarisation is 71%, in favour of the majority spin."]}, "run_times": {"this_calculation": ["VASP, BEEF-vdW single point, 14 runs: from 2.1 min (18 atoms, 64 k-points, light settings) to 26 min (18 atoms, 64 k-points, spin-polarised, light settings) on 32 vCPUs, summing to 2.3 h.", "The learned potential PET-OMat, finite-difference Hessian to precondition DFT's relaxation, 4 runs (18 atoms): 8 to 10 s each on 4 vCPUs, summing to 36 s.", "VASP, BEEF-vdW relaxation, 4 runs (18 atoms, spin-polarised): from 11 min (120 k-points, 3 steps) to 28 min (120 k-points, 4 steps) on 32 vCPUs, summing to 78 min.", "VASP, BEEF-vdW single point with band energies (18 atoms, 200 k-points, bands at 106 k-points, spin-polarised): 13 min on 32 vCPUs (AMD EPYC).", "Together these used 122 vCPU-hours."]}}